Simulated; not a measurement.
{"formula": "CH4MoN2O4", "space_group": "P2/c", "property": "spin–orbit splittings at the band edges", "method": {"name": "r²SCAN with spin–orbit coupling", "program": "dft", "known_error": "In our tests on 11 semiconductors with no atom heavier than tellurium, r²SCAN's split-off energies were typically 5% under the measured ones (in Carrier and Wei, arXiv:cond-mat/0403409), while its gaps are usually too narrow, and its spin splittings have had only one test against measurement (Sakano et al., arXiv:1205.3005)."}, "notes": ["The bands, and so the gap, were made self-consistent with spin–orbit coupling, with no atom moved.", "The crystal has an inversion, which with time reversal keeps every level twofold, so no band's spins are split.", "Coordinates of k are in the reciprocal axes of the conventional cell.", "The remaining notes are on the crystal's structure and ground state.", "The gap in r²SCAN+rVV10 is typically 20 to 30% too narrow, by our tests."], "values": {"r²SCAN_gap_without_the_coupling_eV": 3.23, "r²SCAN_gap_with_the_coupling_eV": 3.21, "valence_top_at": "zone-boundary point k = (0, 0.5, 0)", "conduction_bottom_at": "near k = (0.5, 0.33, −0.08)", "valence_spin_splitting_meV": 0, "valence_spin_splitting_coefficient_α_eV_Å": 0, "conduction_spin_splitting_meV": 0, "conduction_spin_splitting_coefficient_α_eV_Å": 0}, "structure": {"cell": {"a": 7.481, "b": 7.325, "c": 12.967, "beta": 91.51}, "sites": [["Mo", "2e", 0, 0.02, 0.25], ["Mo", "4g", 0.3292, 0.2542, 0.6602], ["C", "2f", 0.5, 0.1356, 0.25], ["C", "4g", 0.1742, 0.3098, 0.8997], ["O", "2f", 0.5, 0.6244, 0.25], ["O", "2f", 0.5, 0.9604, 0.25], ["O", "4g", 0.1274, 0.162, 0.3261], ["O", "4g", 0.1625, 0.0595, 0.6479], ["O", "4g", 0.1682, 0.2279, 0.8124], ["O", "4g", 0.205, 0.4433, 0.6263], ["O", "4g", 0.4473, 0.2077, 0.5526], ["N", "4g", 0.1439, 0.2181, 0.9862], ["N", "4g", 0.2111, 0.4874, 0.905], ["N", "4g", 0.4688, 0.2268, 0.1627], ["H", "4g", 0.1498, 0.0806, 0.9859], ["H", "4g", 0.1555, 0.2826, 0.0549], ["H", "4g", 0.2049, 0.4507, 0.4747], ["H", "4g", 0.1886, 0.4329, 0.3424], ["H", "4g", 0.4868, 0.1642, 0.0941], ["H", "4g", 0.4818, 0.3641, 0.1637]], "relaxed_in": "r²SCAN+rVV10", "starting_structure": "a measured one from the Crystallography Open Database"}, "ground_state": {"method": "r²SCAN+rVV10", "program": "dft", "energy_above_hull_meV_per_atom": 21, "magnetic_order": "none"}, "notes_on_the_results": {"notes": ["Without the coupling, the conduction edge at the zone-boundary point k = (0.5, 0.5, 0) has three levels within 23 meV. With it, the second pair of levels there lies 3.0 meV higher than the first, and the third 58 meV higher. The closest fit to one threefold level has a split-off energy of 55 meV, with the reverse of the coupling's sign in p orbitals. That doesn't count as a value, since without the coupling another level lies only 21 meV beyond them, and may be among those pairs.", "Without the coupling, the valence edge isn't a threefold level that lies clear of the other bands, so it gets no split-off energy."]}, "run_times": {"this_property": ["r²SCAN single point, 2 runs (72 atoms): 10 s (18 k-points) and 17 s (60 k-points) on 16 vCPUs (AMD EPYC).", "r²SCAN single point with band energies, 3 runs (72 atoms, 18 k-points): from 13 s (bands at 11 k-points) to 23 s (bands at 38 k-points) on 16 vCPUs (AMD EPYC), summing to 58 s.", "r²SCAN+SOC single point with band energies (72 atoms, 18 k-points, with a search for the band edges over many further k-points): 44 s on 16 vCPUs (AMD EPYC).", "Together these used 34 vCPU-minutes."]}}